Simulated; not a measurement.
{"formula": "MnGeSe4", "space_group": "P2/m", "property": "band gap", "method": {"name": "HSE06, without phonons or spin–orbit coupling", "program": "dft", "known_error": "In our tests HSE06 left no gap in two magnets that are measured to have one of about 1 eV or more."}, "notes": ["The calculation keeps the crystal's symmetry, so it could miss a gap that needs orbitals or charges to order, or atoms to pair.", "The remaining notes are on the crystal's structure and ground state.", "Without a U, r²SCAN+rVV10 can turn an insulating sulfide or selenide with moments into a metal, as r²SCAN did GaV₄S₈ in our tests, though most such metals had no gap in HSE06 either.", "r²SCAN+rVV10 can give a metal moments that are too large, or that the real one lacks, and can choose the wrong order."], "values": {"band_gap_eV": 0.0}, "structure": {"cell": {"a": 6.25, "b": 3.55, "c": 6.342, "beta": 109.43}, "sites": [["Mn", "1a", 0, 0, 0], ["Ge", "1e", 0.5, 0.5, 0], ["Se", "2m", 0.2406, 0, 0.758], ["Se", "2n", 0.2403, 0.5, 0.2369]], "relaxed_in": "r²SCAN+rVV10", "starting_structure": "a calculated one from the Alexandria database"}, "ground_state": {"method": "r²SCAN+rVV10", "program": "dft", "energy_above_hull_meV_per_atom": 67, "band_gap_eV": 0.0, "magnetic_order": "antiferromagnetic"}, "run_times": {"this_property": ["HSE06 single point with band energies (12 atoms, 70 k-points, bands at 8 k-points, spin-polarised): 92 s on 16 vCPUs (AMD EPYC).", "HSE06 single point with band energies (12 atoms, 70 k-points, bands at 8 k-points, spin-polarised): 51 s on 32 vCPUs (AMD EPYC).", "PBEsol+U single point, 6 runs (12 atoms, 8 k-points, spin-polarised): 8 to 10 s each on 4 vCPUs (AMD EPYC), summing to 53 s.", "PBEsol+U search for the lowest filling of the orbitals (12 atoms, 8 k-points, spin-polarised, light settings): 21 s on 4 vCPUs (AMD EPYC).", "Together these used 57 vCPU-minutes."]}}